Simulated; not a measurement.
{"formula": "La2Pt3Si5", "space_group": "Ibam", "property": "Bader charges", "method": {"name": "r²SCAN, with Bader's analysis of the density", "program": "our DFT code", "known_error": "In our tests on over 100 crystals, our DFT code's and VASP's mean charges of an element differed by 0.01 e in the median, and by about 0.3 e at most, in perchlorates, where our DFT code's match a calculation with all the electrons."}, "notes": ["Sites are numbered by element in the order of the structure's list, and are given only where an element's atoms differ by 0.05 e or more.", "A Bader charge is not an oxidation state: in a salt it's usually smaller, and in an alloy it also counts how the atoms share the space.", "Our own script averages the atoms' charges, and gives any maximum of the density on a bond between two like atoms of a non-metal or metalloid to those atoms.", "Electrons between the atoms, as in an electride, count as an atom's unless the density has a maximum there.", "The values leave out spin–orbit coupling."], "structure": {"cell": {"a": 10.038, "b": 11.755, "c": 6.13}, "sites": [["La", "8j", 0.2343, 0.3715, 0], ["Pt", "4a", 0, 0, 0.25], ["Pt", "8j", 0.1106, 0.6349, 0], ["Si", "4b", 0.5, 0, 0.25], ["Si", "8g", 0, 0.2315, 0.25], ["Si", "8j", 0.1451, 0.1144, 0]], "relaxed_in": "r²SCAN", "starting_structure": "a calculated one from the Alexandria database"}, "values": {"mean_charges_e": {"La": 1.57, "Pt": -1.62, "Si": 0.34}, "charges_of_unlike_sites_e": {"Pt1": -1.29, "Pt2": -1.78, "Si1": 0.7, "Si2": 0.31, "Si3": 0.19}, "mean_basin_volumes_Å3": {"La": 20.0, "Pt": 23.1, "Si": 14.3}}, "ground_state": {"method": "r²SCAN", "program": "our DFT code", "energy_above_hull_meV_per_atom": 0, "magnetic_order": "none"}, "run_times": {"this_property": ["Our DFT code, r²SCAN single point with Bader charges (20 atoms, 288 k-points): 25 s on 16 vCPUs (AMD EPYC)."]}}